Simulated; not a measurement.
{"material": "amorphous SiO₂/largely crystalline HfO₂ with an oxide layer of 50% Ba and 50% Mg", "family": "dipole layers between amorphous silica and largely crystalline hafnia", "design": {"dopant": "Ba", "codopant": "Mg", "share": 50}, "added_cations_1e14_per_cm2": {"Ba": 3.63, "Mg": 3.63}, "method": "Learned potentials made this structure. NEP89 quenched the two films, and PET-MAD relaxed them, and then, with every mass set to 25 u, melted the middle of the stack at 5000 K, held it at 3200 K for 4.5 ps, cooled it to 1400 K in 9 ps and then to 100 K, and relaxed it. r²SCAN at 500 eV (PAW, Γ point, dipole correction) then relaxed it for up to 12 steps, towards 0.12 eV/Å. Atoms tagged 0 stayed where the potentials put them, and those tagged 2 moved as one body. The undoped stacks' and crystalline oxides' values were calculated beforehand in the DFT code, with the same PAW files. A threshold shift is the vacuum step of a blank, which is the same stack with a layer of HfO₂, less this stack's.", "check_against_measurements": "This method missed its check: for six elements, differences between mean shifts were 0.32 V off, where 0.25 was allowed and predicting no change gives 0.44. That supports a large change's direction, and not its size. The other quantities are unchecked. No measured shift was compared for Ba.", "limits": "There is no silicon channel, gate metal or fixed charge, and the layer was put at the interface by hand. The potentials have no explicit long-range electrostatics. PET-MAD's energies favour large dipoles more than r²SCAN's do, so it probably exaggerates differences between layers. The slab's free faces can set its gap. The melt's height is fixed by an assumed volume for each oxide, which the added thickness mostly repeats.", "note": "This is one small glass. Its step scatters from glass to glass by 0.6 to 1.2 V, depending on the layer, so only the mean of many is a prediction. A state's shares are as the DFT code divides it among the atoms, and another division would give other shares.", "zero_of_the_shifts": "The blank only adds HfO₂ to HfO₂, which should shift nothing, yet its vacuum step lies 0.26 ± 0.05 V from that of the stack with no layer, for an unknown cause. So the zero of these shifts is unsure by about that much, and those from the blank were mostly more negative than the measured ones.", "threshold_shift_of_all_cells_V": {"mean": -0.983, "standard_error": 0.074, "cells": 128, "mean_from_the_stack_with_no_layer": -0.718}, "r2SCAN": {"vacuum_step_hafnia_less_silica_eV": -1.039, "slab_gap_eV": 4.318, "highest_filled_state_shares": {"O": 0.93, "Si": 0.01, "Hf": 0.05, "Ba": 0.01, "Mg": 0.01}, "lowest_empty_state_shares": {"O": 0.58, "Si": 0.03, "Hf": 0.14, "Ba": 0.11, "Mg": 0.13}, "threshold_shift_V": 0.243, "largest_force_left_eV_per_angstrom": 0.381, "dopants": {"Ba": {"effective_coordination_number": 5.24, "oxygen_bond_angstrom": 2.752, "share_of_its_oxygens_on_Si": 0.68, "share_of_its_oxygens_on_Hf": 0.45}, "Mg": {"effective_coordination_number": 4.12, "oxygen_bond_angstrom": 2.057, "share_of_its_oxygens_on_Si": 0.46, "share_of_its_oxygens_on_Hf": 0.62}}, "Si_O_Si_bridges": 42, "oxygens_on_one_Si": 12, "O_O_bonds": 0}, "structure_from_the_learned_potentials": {"cell_angstrom": [10.5, 10.5, 29.0], "elements": "O Si O O Si O O O Si O O O Si Si O O Si O O Si Si Si O O O O O O O Si Si O O Si O Si Si O Si O O O O O O O Si O O Si O Si O Si O Si O O O Si O O O Si O O Si Si O O O O O O Hf O O Hf O Hf O Hf O O Hf O O O O O O Hf O O Hf Hf O O Hf O Hf O O O O O O Hf Hf Hf O Hf O Hf Hf O Hf O O O O Hf O O O Hf Hf O O Hf O O O Hf O O Hf O O O Hf O O O O O Ba O Mg O O O Ba Mg O Mg O Ba Mg Ba", "tags": "1110100111100111100000000110110111001101000010001111101001101001000010112221222212112121221121211111221121111122211211221122122112221211122212211111111111111111", "positions_angstrom": [[0.339, 8.221, 12.385], [9.69, 9.436, 12.305], [5.946, 6.1, 9.272], [5.727, 4.44, 7.436], [6.0, 6.204, 13.631], [9.86, 3.636, 6.036], [4.069, 10.345, 7.775], [4.681, 7.978, 10.151], [0.996, 1.374, 13.55], [6.89, 3.754, 9.736], [5.926, 7.066, 12.273], [3.89, 1.062, 5.432], [5.192, 7.603, 6.22], [6.016, 0.849, 11.17], [0.902, 5.223, 10.481], [3.221, 5.816, 9.375], [1.594, 6.212, 9.447], [2.062, 2.992, 5.785], [9.553, 6.292, 6.194], [6.739, 4.906, 8.594], [4.602, 10.347, 6.23], [10.162, 10.208, 6.662], [0.714, 2.523, 7.972], [4.682, 3.587, 5.348], [3.867, 2.398, 7.691], [8.472, 9.006, 13.212], [1.94, 0.82, 14.746], [0.279, 1.008, 5.865], [9.148, 2.562, 9.48], [8.512, 8.698, 9.513], [3.622, 2.554, 6.071], [1.581, 7.727, 10.067], [5.429, 1.806, 12.301], [5.986, 8.196, 11.105], [6.201, 0.14, 6.397], [4.479, 6.776, 9.064], [1.828, 8.199, 11.606], [0.601, 1.132, 10.314], [4.22, 1.172, 8.717], [3.09, 1.256, 9.874], [7.399, 4.626, 5.46], [4.439, 8.884, 5.522], [8.222, 4.952, 7.907], [5.248, 6.187, 5.426], [5.545, 1.098, 9.599], [1.017, 6.368, 7.902], [5.783, 4.693, 5.843], [9.318, 7.638, 8.53], [8.109, 3.578, 11.975], [7.996, 5.572, 15.568], [2.057, 1.759, 12.289], [2.024, 0.794, 10.971], [10.478, 0.222, 12.931], [8.778, 4.847, 6.36], [7.452, 7.844, 10.427], [7.301, 9.563, 6.9], [8.658, 9.953, 6.121], [2.684, 7.268, 12.571], [5.919, 9.747, 11.556], [10.303, 7.266, 7.286], [7.579, 1.261, 10.969], [10.142, 0.188, 8.216], [4.367, 7.405, 7.591], [7.953, 2.797, 10.568], [7.586, 9.566, 8.502], [0.325, 8.695, 6.632], [10.347, 1.604, 8.984], [0.586, 2.57, 6.357], [0.173, 2.68, 13.927], [6.732, 8.081, 6.497], [9.387, 9.448, 10.658], [2.274, 9.774, 11.472], [8.776, 9.518, 21.638], [5.276, 6.795, 21.837], [1.777, 8.269, 23.222], [1.489, 7.826, 18.958], [3.518, 1.874, 23.646], [0.023, 0.433, 22.116], [5.27, 4.266, 21.64], [0.023, 5.682, 22.123], [7.046, 5.466, 19.998], [5.279, 8.268, 23.227], [3.438, 5.61, 20.031], [5.199, 5.797, 18.088], [7.024, 0.431, 22.124], [5.83, 0.659, 17.46], [7.022, 1.871, 23.652], [3.311, 6.602, 16.454], [0.026, 9.564, 23.59], [1.774, 6.795, 21.835], [0.463, 6.837, 16.376], [8.641, 3.865, 19.376], [1.773, 1.545, 21.83], [6.653, 3.167, 18.943], [8.77, 3.018, 23.227], [2.01, 9.752, 19.404], [3.606, 0.335, 20.014], [7.599, 5.977, 13.984], [6.572, 2.488, 16.888], [8.992, 7.705, 19.025], [1.771, 3.017, 23.224], [7.03, 9.565, 23.6], [8.662, 2.592, 17.609], [0.731, 2.764, 16.668], [3.526, 7.125, 23.646], [6.664, 8.598, 18.682], [3.482, 3.13, 19.31], [5.08, 4.255, 19.541], [10.445, 1.413, 17.964], [3.267, 6.825, 18.372], [0.023, 1.87, 23.648], [3.524, 5.682, 22.121], [8.775, 6.795, 21.836], [4.503, 5.086, 15.774], [1.696, 3.986, 19.604], [8.773, 1.548, 21.834], [0.018, 6.584, 18.256], [1.644, 0.316, 17.812], [3.528, 9.567, 23.598], [0.028, 7.122, 23.651], [9.087, 10.392, 17.635], [8.629, 9.625, 19.411], [5.282, 9.516, 21.641], [5.274, 1.544, 21.838], [7.446, 2.137, 15.085], [8.777, 8.269, 23.224], [7.024, 5.68, 22.125], [0.047, 5.355, 20.027], [3.855, 8.734, 18.618], [3.524, 0.431, 22.12], [7.014, 4.313, 23.601], [1.78, 9.516, 21.637], [0.018, 2.793, 19.488], [5.27, 3.019, 23.226], [7.077, 0.304, 20.012], [0.004, 0.03, 19.893], [5.35, 10.152, 19.101], [8.765, 4.268, 21.643], [7.028, 7.121, 23.652], [1.771, 4.266, 21.641], [7.205, 6.698, 18.34], [0.016, 4.313, 23.597], [3.519, 4.316, 23.598], [2.72, 4.32, 15.084], [5.333, 4.687, 13.629], [5.273, 6.886, 14.876], [2.06, 8.418, 14.97], [8.818, 5.304, 18.079], [6.656, 2.957, 13.328], [4.652, 3.146, 16.518], [1.688, 5.208, 18.025], [7.819, 6.985, 16.403], [7.454, 9.502, 15.412], [9.398, 2.871, 15.389], [6.768, 4.628, 16.139], [0.957, 4.852, 16.021], [9.407, 4.816, 15.402], [9.232, 5.885, 11.845], [2.563, 2.382, 15.873], [2.84, 4.426, 12.311]]}, "structure_after_r2SCAN": {"cell_angstrom": [10.5, 10.5, 29.0], "elements": "O Si O O Si O O O Si O O O Si Si O O Si O O Si Si Si O O O O O O O Si Si O O Si O Si Si O Si O O O O O O O Si O O Si O Si O Si O Si O O O Si O O O Si O O Si Si O O O O O O Hf O O Hf O Hf O Hf O O Hf O O O O O O Hf O O Hf Hf O O Hf O Hf O O O O O O Hf Hf Hf O Hf O Hf Hf O Hf O O O O Hf O O O Hf Hf O O Hf O O O Hf O O Hf O O O Hf O O O O O Ba O Mg O O O Ba Mg O Mg O Ba Mg Ba", "tags": "1110100111100111100000000110110111001101000010001111101001101001000010112221222212112121221121211111221121111122211211221122122112221211122212211111111111111111", "positions_angstrom": [[0.284, 8.269, 12.37], [9.632, 9.476, 12.24], [5.93, 6.078, 9.304], [5.727, 4.44, 7.436], [6.076, 6.378, 13.499], [9.86, 3.636, 6.036], [4.069, 10.345, 7.775], [4.641, 8.051, 10.068], [0.919, 1.459, 13.418], [6.85, 3.709, 9.685], [5.754, 7.233, 12.206], [3.89, 1.062, 5.432], [5.192, 7.603, 6.22], [5.978, 0.959, 11.115], [1.031, 5.03, 10.396], [3.243, 5.799, 9.366], [1.603, 6.141, 9.422], [2.062, 2.992, 5.785], [9.553, 6.292, 6.194], [6.739, 4.906, 8.594], [4.602, 10.347, 6.23], [10.162, 10.208, 6.662], [0.714, 2.523, 7.972], [4.682, 3.587, 5.348], [3.867, 2.398, 7.691], [8.39, 9.144, 13.126], [1.777, 0.905, 14.667], [0.279, 1.008, 5.865], [9.167, 2.567, 9.495], [8.499, 8.683, 9.507], [3.622, 2.554, 6.071], [1.494, 7.642, 10.059], [5.342, 2.013, 12.153], [5.926, 8.327, 11.035], [6.201, 0.14, 6.397], [4.479, 6.776, 9.064], [1.749, 8.152, 11.57], [0.636, 1.116, 10.281], [4.22, 1.172, 8.717], [3.142, 1.239, 9.909], [7.399, 4.626, 5.46], [4.439, 8.884, 5.522], [8.222, 4.952, 7.907], [5.248, 6.187, 5.426], [5.59, 1.172, 9.524], [1.017, 6.368, 7.902], [5.783, 4.693, 5.843], [9.318, 7.638, 8.53], [8.097, 3.674, 11.904], [8.123, 5.803, 15.307], [2.077, 1.744, 12.238], [2.037, 0.743, 10.949], [10.437, 0.286, 12.818], [8.778, 4.847, 6.36], [7.385, 7.935, 10.418], [7.301, 9.563, 6.9], [8.658, 9.953, 6.121], [2.572, 7.191, 12.532], [5.803, 9.878, 11.512], [10.303, 7.266, 7.286], [7.556, 1.33, 11.016], [10.142, 0.188, 8.216], [4.367, 7.405, 7.591], [7.952, 2.84, 10.536], [7.586, 9.566, 8.502], [0.325, 8.695, 6.632], [10.347, 1.604, 8.984], [0.586, 2.57, 6.357], [0.129, 2.823, 13.688], [6.732, 8.081, 6.497], [9.394, 9.476, 10.598], [2.258, 9.718, 11.439], [8.817, 9.833, 21.248], [5.317, 7.11, 21.447], [1.818, 8.585, 22.833], [1.493, 8.164, 18.471], [3.559, 2.189, 23.257], [0.064, 0.748, 21.727], [5.31, 4.581, 21.25], [0.064, 5.997, 21.734], [7.119, 5.788, 19.609], [5.319, 8.584, 22.837], [3.5, 5.884, 19.626], [5.239, 6.201, 17.724], [7.065, 0.746, 21.734], [5.81, 0.941, 17.156], [7.063, 2.186, 23.262], [3.281, 6.763, 16.087], [0.067, 9.88, 23.2], [1.815, 7.11, 21.445], [0.483, 6.99, 15.98], [8.691, 4.203, 19.117], [1.814, 1.861, 21.441], [6.785, 3.393, 18.823], [8.811, 3.333, 22.838], [2.063, 10.048, 19.027], [3.651, 0.61, 19.642], [7.678, 6.127, 13.716], [6.709, 2.732, 16.767], [9.026, 7.963, 18.658], [1.812, 3.332, 22.834], [7.07, 9.88, 23.21], [8.71, 2.843, 17.33], [0.689, 3.056, 16.465], [3.567, 7.44, 23.257], [6.72, 8.884, 18.273], [3.436, 3.348, 19.132], [5.067, 4.462, 19.018], [10.433, 1.666, 17.746], [3.278, 7.104, 18.005], [0.064, 2.185, 23.258], [3.565, 5.997, 21.732], [8.816, 7.111, 21.446], [4.6, 5.292, 15.626], [1.7, 4.245, 19.268], [8.814, 1.863, 21.445], [0.031, 6.837, 17.866], [1.754, 0.756, 17.505], [3.569, 9.882, 23.208], [0.068, 7.438, 23.261], [9.112, 10.658, 17.294], [8.646, 9.855, 19.054], [5.322, 9.831, 21.252], [5.315, 1.859, 21.448], [7.429, 2.352, 14.906], [8.818, 8.584, 22.835], [7.064, 5.996, 21.735], [0.06, 5.661, 19.656], [3.874, 9.018, 18.248], [3.564, 0.747, 21.731], [7.055, 4.628, 23.211], [1.821, 9.832, 21.247], [0.021, 3.065, 19.242], [5.311, 3.334, 22.836], [7.121, 0.569, 19.635], [0.043, 0.311, 19.509], [5.384, 10.39, 18.791], [8.806, 4.583, 21.253], [7.069, 7.436, 23.262], [1.812, 4.581, 21.251], [7.243, 6.956, 17.946], [0.057, 4.628, 23.208], [3.56, 4.632, 23.208], [2.936, 4.22, 15.016], [5.396, 4.856, 13.537], [5.466, 7.064, 14.805], [1.961, 8.633, 14.75], [8.873, 5.541, 17.703], [6.658, 3.107, 13.203], [4.89, 3.689, 16.929], [1.722, 5.49, 17.708], [8.0, 7.255, 16.064], [7.309, 9.743, 15.239], [9.4, 3.067, 15.233], [6.909, 4.879, 15.948], [1.153, 5.026, 15.775], [9.502, 4.996, 15.058], [9.9, 5.391, 12.343], [2.404, 2.357, 15.837], [3.258, 4.219, 12.018]]}, "run_times": ["melt and quench of 2 cells with the learned potential PET-MAD, 64 runs (160 atoms): 2,010 to 4,848 s each on 4 vCPUs (AMD EPYC, Intel Xeon).", "r²SCAN relaxation, 128 runs (160 atoms): 110 to 1,041 s each on 16 vCPUs (AMD EPYC, Intel Xeon).", "HSE06 single point, 4 runs (160 atoms): 398 to 559 s each on 16 vCPUs (AMD EPYC)."]}